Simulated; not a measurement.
{"formula": "LaYSbO2", "space_group": "I4mm", "property": "orbital make-up of the electronic states", "method": {"name": "r²SCAN, with Löwdin's projections of the states", "program": "our DFT code", "known_error": "In our tests on 61 crystals, our DFT code and VASP agreed within 0.05 eV on a centre and 1 point on a share nine times in ten, but another choice of orbitals often changes a share by 10 to 60% of itself, and typically moves a centre by 0.1 eV, or by 0.3 for an early metal's d and 0.7 for a metal's p."}, "notes": ["Our DFT code projects the states on free atoms' orbitals, made orthogonal by Löwdin's method, and our own script averages over energy, so counts and shares are approximate.", "A shell's centre is the mean energy of the middle 80% of its filled states, over all its element's atoms, and its marks are the means around their 10% and 90% points. Its count includes its share of the bonds, so a formally empty shell has one too.", "What a shell has below the lowest energy that is counted, as in the 2s bands of N, O and F, is left out, so its count can be short.", "Energies are from the Fermi level, and states are counted down to −12 eV, or −17 for Sb 5s. A shell may have gaps between its marks, so its centre is a mean and needn't be a level. Weight in a distant band can pull a mark far out, and the centre too.", "Densities of states are of both spins, and are converged to about 5%, except beside narrow peaks and in dips. Those at the Fermi level are averaged over about 0.1 eV, so beside a steep edge they take in its tail.", "The rest of the states lies in shells that aren't named, such as most elements' outer s, or in no orbital, as between the atoms. Most metals' empty p shells aren't projected on, so their neighbours' counts and shares take in part of that weight.", "The d shells of La and Y are wide enough to take in part of the neighbours' states, so their weight in the filled states and at the Fermi level can be too high.", "The f shell of La is empty in the free atom, so its count is mixed in from other states, and its weight in the filled states and at the Fermi level depends much on the projection.", "These states are calculated without spin–orbit coupling, which would split Sb 5p."], "values": {"filled_shells": {"La 5d": {"electrons_per_atom": 1.4, "centre_eV": -4.0, "lower_mark_eV": -6.4, "upper_mark_eV": -1.2}, "La 4f": {"electrons_per_atom": 0.2, "centre_eV": -3.33, "lower_mark_eV": -5.0, "upper_mark_eV": -1.1}, "Y 4d": {"electrons_per_atom": 1.4, "centre_eV": -4.01, "lower_mark_eV": -6.2, "upper_mark_eV": -1.3}, "Sb 5s": {"electrons_per_atom": 1.7, "centre_eV": -8.67, "lower_mark_eV": -9.2, "upper_mark_eV": -6.9}, "Sb 5p": {"electrons_per_atom": 3.8, "centre_eV": -1.66, "lower_mark_eV": -3.1, "upper_mark_eV": -0.7}, "O 2p": {"electrons_per_atom": 4.8, "centre_eV": -4.2, "lower_mark_eV": -5.1, "upper_mark_eV": -3.0}}, "states_at_the_fermi_level_per_eV_per_atom": 0.15, "mean_states_per_eV_per_atom_in_ranges_from_the_fermi_level": {"−1.5 to 0 eV": 0.37, "−0.3 to 0 eV": 0.15, "0 to 0.3 eV": 0.15, "0 to 1.5 eV": 0.13}, "shares_at_the_fermi_level_percent": {"Sb 5p": 73, "La 5d": 8, "Y 4d": 7, "O 2p": 3, "La 4f": 3, "Sb 5s": 2, "the rest": 4}, "states_at_the_fermi_level_per_eV_per_atom_of_its_element": {"La 5d": 0.061, "La 4f": 0.019, "Y 4d": 0.057, "Sb 5s": 0.016, "Sb 5p": 0.55, "O 2p": 0.013}}, "structure": {"cell": {"a": 3.942, "c": 13.707}, "sites": [["La", "2a", 0, 0, 0], ["Y", "2a", 0, 0, 0.3288], ["Sb", "2a", 0, 0, 0.6688], ["O", "4b", 0, 0.5, 0.4066]], "relaxed_in": "r²SCAN", "starting_structure": "a calculated one from the Open Quantum Materials Database"}, "ground_state": {"method": "r²SCAN", "program": "our DFT code", "energy_above_hull_meV_per_atom": 44, "magnetic_order": "none"}, "notes_on_the_results": {"notes": ["Within 1.5 eV of the Fermi level the density of states, per eV and atom and averaged over about 0.1 eV, is highest (1.12) at −1.30 eV. It stays above half of that from −1.48 to −1.18 eV. Within 1.5 eV of the Fermi level it is lowest (0.000) at +1.45 eV."]}, "run_times": {"this_property": ["Our DFT code, r²SCAN single point with density of states (5 atoms, 9×9×9 k-mesh, 17×17×17 k-mesh for the density of states): 19 s on 16 vCPUs (AMD EPYC)."]}}